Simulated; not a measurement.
{"formula": "CdZnSn2As4", "space_group": "I-4", "property": "electric field gradients and quadrupole couplings", "method": {"name": "r²SCAN+rVV10", "program": "dft", "known_error": "In our tests on 74 crystals, 83 quadrupole couplings of various elements lay typically 10% from the measured ones, and within 25% four times in five, though small ones can be far off."}, "notes": ["The gradients are for atoms at rest. Vzz is the tensor's principal value of largest size. A coupling is the size of eQVzz/h, for the isotope's tabulated quadrupole moment Q (Stone, IAEA, INDC(NDS)-0833, 2021). A site's number counts its element's sites in the structure's order.", "Spin–orbit coupling is left out, which can move the gradients at and beside Sn. In our tests it moved some heavy elements' by next to nothing, and Bi's in Bi₂Se₃ by over half.", "The remaining notes are on the crystal's structure and ground state.", "The ground state's two gaps alone don't show whether spin–orbit coupling has inverted the bands."], "caution": "The crystal's structure or ground state is in some doubt; see the notes after the results.", "structure": {"cell": {"a": 5.968, "c": 11.878}, "sites": [["Cd", "2a", 0, 0, 0], ["Zn", "2c", 0, 0.5, 0.25], ["Sn", "2b", 0, 0, 0.5], ["Sn", "2d", 0, 0.5, 0.75], ["As", "8g", 0.2377, 0.2601, 0.3698]], "relaxed_in": "r²SCAN+rVV10", "starting_structure": "a calculated one from the Open Quantum Materials Database"}, "values": {"sites": {"Cd": {"Vzz_1e21_V_per_m2": -0.26, "asymmetry": 0.0}, "Zn": {"Vzz_1e21_V_per_m2": 0.61, "asymmetry": 0.0, "isotope": "67Zn", "quadrupole_coupling_size_MHz": 1.81, "highest_NQR_line_MHz": 0.542}, "Sn1": {"Vzz_1e21_V_per_m2": -1.4, "asymmetry": 0.0}, "Sn2": {"Vzz_1e21_V_per_m2": 1.88, "asymmetry": 0.0}, "As": {"Vzz_1e21_V_per_m2": -15.5, "asymmetry": 0.68, "Vzz_axis": "at 41° to its shortest bond (to Zn)", "isotope": "75As", "quadrupole_coupling_size_MHz": 117, "highest_NQR_line_MHz": 62.7}}}, "ground_state": {"method": "r²SCAN+rVV10", "program": "dft", "energy_above_hull_meV_per_atom": 6, "magnetic_order": "none"}, "notes_on_the_results": {"notes": ["By Löwdin's projections, As's p orbital along the axis of Vzz holds 1.59 electrons, and the two across it 1.22 each on average. These counts move charge from anions to cations, so they compare only between sites with like neighbours, and to about 0.03 electron. They can explain a change of tens of percent in a gradient, but no smaller one.", "The remaining notes are on the crystal's structure and ground state.", "In r²SCAN+rVV10, a gap as narrow as this crystal's is often half the real one, or less."]}, "run_times": {"this_property": ["r²SCAN+rVV10 single point with electric field gradients (8 atoms, 200 k-points): 14 s on 4 vCPUs (AMD EPYC).", "r²SCAN+rVV10 single point (8 atoms, 200 k-points): 17 s on 4 vCPUs (AMD EPYC).", "Together these used 2.1 vCPU-minutes."]}}